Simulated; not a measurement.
{"formula": "NaTlO2", "space_group": "R-3m", "property": "elastic stiffness", "method": {"name": "r²SCAN, from the stresses under strains of about 1% with the atoms relaxed, at 0 K", "program": "dft", "known_error": "In our tests of r²SCAN on semiconductors and insulators without moments, the bulk modulus was typically 6% from the measured one (167 crystals), and the shear modulus 4%, mostly too high (57)."}, "notes": ["The constants are the independent ones, in Voigt's notation, with x along a and y in the plane of a and b.", "The first three moduli are a polycrystal's, as Hill's means of Reuss's and Voigt's bounds, and they give the sound speeds and the Debye temperature. The hydrostatic bulk modulus is a single crystal's, in the limit of zero pressure. The minimum conductivity is Cahill's estimate of what vibrations alone would carry in the same solid fully disordered, at high temperature, and isn't the crystal's.", "An elastically stable crystal can still have unstable vibrations.", "The values leave out spin–orbit coupling."], "structure": {"cell": {"a": 3.366, "c": 16.42}, "sites": [["Na", "3a", 0, 0, 0], ["Tl", "3b", 0, 0, 0.5], ["O", "6c", 0, 0, 0.242]], "relaxed_in": "r²SCAN", "starting_structure": "a calculated one from the Materials Project"}, "values": {"bulk_modulus_GPa": 88.6, "shear_modulus_GPa": 43.7, "young_modulus_GPa": 113, "poisson_ratio": 0.29, "elastically_stable": true, "elastic_constants_GPa": {"C11": 179, "C12": 79.6, "C13": 46.1, "C33": 121, "C44": 36.9, "C14": -8.7}, "density_g_per_cm3": 8.02, "hydrostatic_bulk_modulus_GPa": 85.7, "bulk_modulus_bounds_GPa": [85.7, 91.5], "shear_modulus_bounds_GPa": [42.1, 45.3], "universal_anisotropy_index": 0.44, "bulk_over_shear_modulus": 2.03, "young_moduli_along_x_y_z_GPa": [134, 134, 105], "linear_compressibilities_along_x_y_z_per_TPa": [2.77, 2.77, 6.13], "longitudinal_sound_speed_km_per_s": 4.28, "transverse_sound_speed_km_per_s": 2.33, "mean_sound_speed_km_per_s": 2.6, "debye_temperature_K": 326, "minimum_lattice_thermal_conductivity_W_per_m_K": 0.88}, "ground_state": {"method": "r²SCAN", "program": "dft", "energy_above_hull_meV_per_atom": 0, "magnetic_order": "none"}, "notes_on_the_results": {"notes": ["The remaining notes are on the crystal's structure and ground state.", "At its size, the gap in r²SCAN is typically 20 to 40% too narrow, by our tests, and can be under half the real one."]}, "run_times": {"this_property": ["r²SCAN relaxation in a fixed cell for the elastic constants, 4 runs (4 atoms, 432 k-points, 3 steps): 5 to 11 s each on 4 vCPUs, summing to 30 s."]}}